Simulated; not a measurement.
{"material": "amorphous Ge₄₈Sb₁₄Te₃₈", "nominal_atomic_percent": {"Ge": 48.0, "Sb": 14.0, "Te": 38.0}, "how_its_cells_were_made": "A learned potential (a NEP) cooled 6 melts of about 100 atoms (starting temperature 1200 K) at 0.7 K/ps, under 0.3 GPa, and another, PET-MAD, annealed them. VASP, in r²SCAN+rVV10 without spin, then relaxed each glass's atoms and volume at 0 K. The melts were cooled under a load, which was chosen to bring six trial glasses near their measured densities. So fast a quench leaves more disorder than a real glass has, and the composition may really crystallise or unmix.", "cell": "Number 1 of 6. One cell's values scatter about the glass's.", "atoms_in_the_cell": {"Ge": 48, "Sb": 14, "Te": 38}, "structure": {"method": "A learned potential's quench, last relaxed in r²SCAN+rVV10 by our DFT code.", "cubic_cell_side_angstrom": 14.293, "positions_angstrom": {"Ge": [[0.41, 7.59, 7.85], [9.48, 3.27, 6.94], [0.86, 7.32, 3.85], [11.53, 8.98, 4.2], [3.61, 7.37, 13.15], [10.14, 4.19, 13.89], [8.72, 12.29, 6.56], [1.99, 7.99, 5.98], [13.25, 0.42, 3.22], [2.73, 10.34, 6.47], [2.61, 13.81, 1.5], [7.61, 6.7, 1.45], [7.46, 0.85, 3.77], [8.51, 12.24, 12.75], [6.3, 2.97, 10.27], [12.31, 7.04, 7.31], [7.33, 1.15, 13.52], [3.86, 5.5, 8.56], [1.31, 3.0, 1.08], [5.86, 13.3, 4.55], [0.38, 3.91, 6.51], [8.5, 3.32, 9.25], [12.21, 0.42, 8.42], [6.81, 11.21, 5.46], [1.29, 11.29, 8.33], [3.83, 6.35, 6.24], [9.67, 1.91, 13.11], [9.96, 1.96, 10.65], [0.48, 14.01, 5.28], [9.49, 14.03, 4.95], [3.96, 8.69, 2.23], [11.29, 4.78, 8.09], [6.24, 8.13, 3.08], [1.52, 5.29, 2.42], [2.47, 12.38, 5.06], [11.78, 4.08, 1.57], [11.75, 13.56, 12.01], [14.29, 6.38, 0.63], [8.12, 4.3, 1.05], [4.23, 3.11, 8.99], [10.47, 8.68, 6.54], [9.72, 6.02, 12.25], [9.14, 4.88, 4.87], [10.8, 1.22, 6.48], [4.02, 10.97, 11.67], [6.08, 6.88, 5.24], [4.01, 2.13, 6.67], [10.52, 9.61, 11.61]], "Sb": [[10.42, 10.87, 8.11], [13.42, 12.47, 7.09], [0.98, 9.64, 2.31], [7.66, 7.69, 13.19], [0.52, 9.29, 9.9], [8.55, 9.32, 9.74], [10.09, 13.76, 9.89], [1.46, 12.57, 12.45], [11.78, 7.42, 0.45], [10.77, 14.13, 0.15], [6.85, 2.15, 6.13], [2.54, 4.2, 12.97], [9.29, 5.8, 9.64], [2.81, 4.13, 5.08]], "Te": [[3.27, 8.71, 10.33], [3.88, 6.08, 1.46], [2.86, 12.85, 9.77], [9.91, 6.86, 2.7], [6.23, 0.57, 11.22], [5.92, 2.94, 0.49], [14.06, 0.34, 11.44], [1.2, 5.36, 9.02], [4.09, 12.0, 2.95], [8.01, 10.04, 3.45], [2.39, 2.4, 10.73], [6.52, 4.47, 4.23], [9.35, 9.9, 13.99], [11.95, 7.42, 11.59], [12.62, 11.15, 11.72], [11.36, 12.84, 3.61], [7.45, 14.09, 8.0], [3.51, 14.23, 13.43], [5.3, 9.88, 7.17], [14.03, 4.71, 12.9], [12.76, 6.45, 4.67], [8.21, 7.09, 6.87], [7.1, 13.19, 0.53], [6.7, 11.22, 10.91], [13.82, 10.18, 5.32], [4.28, 13.62, 6.63], [5.93, 6.56, 9.82], [12.94, 1.75, 0.64], [2.78, 1.63, 2.97], [12.46, 2.5, 4.81], [4.96, 9.6, 14.22], [1.2, 8.54, 13.83], [0.32, 12.67, 1.16], [1.22, 1.42, 7.29], [12.35, 2.94, 9.85], [5.99, 4.87, 12.14], [9.62, 2.92, 2.8], [12.5, 9.92, 1.48]]}}, "density": {"method": "The volume that VASP's r²SCAN+rVV10 gave after the learned potential's quench.", "known_error": "It was about 4% under the measured density in 32 chalcogenide glasses and films.", "g_per_cm3": 5.71}, "thermal_conductivity": {"method": "Calculated by the harmonic theory of Allen and Feldman, in r²SCAN+rVV10 without spin, by our plane-wave PAW DFT code. That relaxed the cell's atoms again at its volume, to 0.003 eV/Å, and found its force constants by perturbation theory, at 300 eV and Γ. They were interpolated to 4×4×4 wavevectors. The long-ranged forces of the Born charges are left out in this cell, where the filled and empty levels at that k-point, which may be a defect's, lie within 0.5 eV, and the levels there are smeared by 0.05 eV. A mode's diffusivity sums its couplings to the others by the heat flux, and we gave that sum's delta function a Gaussian's standard deviation of 0.35 meV, which is four spacings of the lower half of the modes. The modes have Bose–Einstein statistics, and the structure is frozen at every temperature. Anharmonicity, the long free paths of sound waves, any electrons' heat and a film's interfaces are left out.", "known_error": "It usually reads low, and it failed its check on changes. For about 35 chalcogenide glasses and films at room temperature, it gave a median of about 0.75 of the measured value, and 0.6 to 1.15 for eight in ten. Most bulk selenides read about 0.7, as did Ge₂Sb₂Te₅, the best-measured film, while one laboratory's films and two Te-rich glasses mostly read high. It followed the changes among bulk Ge–Ga–Se glasses, but among like tellurides it did worse than assuming none. Other temperatures are unchecked, and many such glasses soften or crystallise below 600 K.", "at_300_k_w_per_m_k": 0.18, "along_x_y_and_z_at_300_k_w_per_m_k": [0.176, 0.187, 0.178], "by_temperature_w_per_m_k": {"100 K": 0.166, "150 K": 0.175, "200 K": 0.178, "250 K": 0.179, "300 K": 0.18, "400 K": 0.181, "500 K": 0.182, "600 K": 0.182}}, "run_times": ["r²SCAN+rVV10 relaxation, perturbation theory and Allen–Feldman sums in our DFT code (100 atoms): 866 s on 16 vCPUs (AMD EPYC)."]}